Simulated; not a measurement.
{"step": "CH3NH2* → CH3* + NH2*", "face": "Mo(321)", "about": "Part of a network of reactions for the thermal atomic layer deposition of Mo on itself. The slab was cut from the crystal at rev-vdW-DF2's lattice (a = 3.149 Å), and is 8.2 Å thick, with its lowest 45% of atoms held. It has narrow (110) terraces, between close-packed steps. In rev-vdW-DF2's tests of this slab with Cl, CO and an adatom, a finer k-mesh than the energies' moved an energy of adsorption by up to 0.02 eV (0.9%), a wider cell (where the site was the same) by 0.010 eV (0.5%), and more held layers by 0.007 eV (0.4%), where the percentages are of those energies' mean size.", "method": "Plane-wave PAW DFT in our DFT code. rev-vdW-DF2 made the structures and vibrations, from starts that learned potentials proposed, and r²SCAN+rVV10, optB88-vdW and RPBE are single points on those structures. optB88-vdW is close kin to rev-vdW-DF2, so their agreement shows little, and RPBE has no dispersion, so it binds large fragments too weakly. A star marks what is adsorbed. Each fragment is alone in its cell on a clean face, where a film that grows is crowded and rough. Energies are electronic, with no zero-point energy unless they say so. The slab is Mo66, with its lowest 30 atoms held, in a cell of 1.11 nm² by 25 Å, with a dipole correction. Its k-mesh is 2×2 shifted for structures and 3×3 for energies, which are extrapolated from a Gaussian smearing of 0.2 eV. Each energy had a search for lower electronic states. rev-vdW-DF2's also tested for a magnet, and the other methods have spin only where it found one. Wavenumbers are with the slab held still, so by the reduced mass the stretch of a bond to one of its atoms is too low, by up to about half where that atom is much the lighter. Reactants and products are each at their lowest found, and apart, from runs that aren't among those timed here. Free molecules and solids were relaxed in rev-vdW-DF2 too, in cells and meshes of their own, and each method has one cutoff for them and the slab. Atoms count as bonded within 1.22 times the sum of their covalent radii plus 0.1 Å, and hollows of different stacking aren't told apart.", "search": "The learned potential PET-MAD began 18 scans and 40 guesses with the bonds half made, and refined the lowest, which it also tried at 24 other places. Another learned potential climbed from 32 copies of the lowest tops. DFT tried 3 of the lowest paths, and a lower one may exist. Moves between sites and conformers are taken to be faster than the step. One calculator jumped between all these structures, which is the likely cause of any warning on its trajectory's energy.", "known_errors": ["Against 15 barriers of small molecules on Ru, Rh, Ir and NiAl, derived from measurements (three are those of functionals that match molecular beams, one of them RPBE), the mean absolute error was 0.41 eV (46% of the mean size) in rev-vdW-DF2, 0.50 (55%) in r²SCAN+rVV10, 0.35 (39%) in optB88-vdW and 0.16 (18%) in RPBE. On average rev-vdW-DF2 put the 7 from the gas 0.56 eV (77%) too low, the 5 splittings on the surface 0.29 eV (31%) too low and the 3 recombinations 0.28 eV (22%) too high. In rev-vdW-DF2, 29 differences between them of over 0.2 eV (0.87 on average) were 58% off, and 86% had the right sign. So rev-vdW-DF2 missed our pass mark (0.2 eV and 25%, with differences under 50% off and 85% right in sign). RPBE met it. Trends between faces are barely tested. No measured case had a halogen, a precursor or a large ligand, or was on Mo or a silicide.", "A random 162 steps were searched again on PET-MAD alone, about three times as hard and from another seed. In rev-vdW-DF2 its top was over 0.1 eV lower (about 14% of a typical barrier) in 24, and that much higher in 11. Only 10 of the lower ones were converged saddles that lead to the products, and those were at most 0.5 eV lower.", "As a test of the program alone, VASP made r²SCAN+rVV10 single points on the same structures for 1099 steps of smaller fragments without spin. Its barriers differed from our DFT code's by a mean 0.004 eV (0.6% of their mean size), and by at most 0.03."], "outcome": "The top is a saddle that was converged on DFT's forces, with a negative curvature along its mode. DFT relaxations from its two sides gave the structures before and after it. Those could stop at 0.05 eV/Å, so either may be a shelf and no true minimum.", "top_above_the_reactants_eV": {"rev-vdW-DF2": 1.15, "r²SCAN+rVV10": 1.17, "optB88-vdW": 1.18, "RPBE": 1.27, "range": "0.12 eV, 10% of their mean size (0.03 eV without RPBE)"}, "top_above_the_free_molecule_eV": {"rev-vdW-DF2": -0.21, "r²SCAN+rVV10": -0.32, "optB88-vdW": -0.21, "RPBE": 0.48, "range": "0.80 eV, 262% of their mean size (0.11 eV without RPBE)", "signs": "differ, but only by RPBE's"}, "reaction_energy_eV": {"rev-vdW-DF2": -1.75, "r²SCAN+rVV10": -2.0, "optB88-vdW": -1.74, "RPBE": -1.66, "range": "0.34 eV, 19% of their mean size (0.26 eV without RPBE)", "signs": "agree"}, "rates": {"about": "By transition-state theory, at kT/h over the highest in free energy of the top and the two sides, with no tunnelling, diffusion or count of equivalent paths. Where two fragments meet, a constant is per site, and is to be multiplied by both coverages. The adsorbate's atoms vibrate harmonically on a rigid slab, with imaginary modes and those under 50 cm⁻¹ raised to that, which understates the entropy of what is loosely bound.", "°C": [200, 300, 400], "forward": {"rev-vdW-DF2_zero_point_change_to_the_top_eV": -0.21, "rev-vdW-DF2_prefactor_over_the_top_at_300_°C_per_s": "5.9e+12", "log10_rate_constant_per_s": {"rev-vdW-DF2": [2.6, 4.5, 5.8], "r²SCAN+rVV10": [2.4, 4.3, 5.7], "optB88-vdW": [2.3, 4.3, 5.6], "RPBE": [1.4, 3.5, 4.9], "range": [1.2, 1.0, 0.9], "range_without_RPBE": [0.3, 0.2, 0.2]}}, "backward": {"rev-vdW-DF2_zero_point_change_to_the_top_eV": -0.03, "rev-vdW-DF2_prefactor_over_the_top_at_300_°C_per_s": "2.6e+13", "log10_rate_constant_per_s": {"rev-vdW-DF2": [-17.2, -11.8, -8.1], "r²SCAN+rVV10": [-20.1, -14.2, -10.0], "optB88-vdW": [-17.3, -11.9, -8.1], "RPBE": [-17.5, -12.1, -8.2], "range": [2.9, 2.4, 1.9], "range_without_RPBE": [2.9, 2.4, 1.9]}}, "from_the_gas": {"about": "Of an ideal gas that is trapped at every collision, and then either leaves or takes this step, on 15 sites a nm².", "collisions_per_site_and_s_at_10_Pa": [14000.0, 13000.0, 12000.0], "log10_chance_per_collision": {"rev-vdW-DF2": [-0.3, -0.5, -0.7], "r²SCAN+rVV10": [0.0, -0.1, -0.2], "optB88-vdW": [-0.3, -0.6, -0.8], "RPBE": [-7.3, -6.5, -5.9], "range": [7.3, 6.4, 5.7], "range_without_RPBE": [0.3, 0.5, 0.6]}}}, "in_rev-vdW-DF2": {"apart": {"CH3NH2*": "N to 1 Mo", "CH3*": "C to 2 Mo", "NH2*": "N to 2 Mo"}, "along_the_path": {"before": {"eV_against_the_top_on_the_structures_mesh": -1.14, "parting_C1–N5_Å": 1.48, "bonded": "N to 1 Mo"}, "top": {"eV_against_the_top_on_the_structures_mesh": 0.0, "parting_C1–N5_Å": 2.05, "bonded": "C to 1 Mo; H to 1 Mo (×2); N to 1 Mo"}, "after": {"eV_against_the_top_on_the_structures_mesh": -2.74, "parting_C1–N5_Å": 2.99, "bonded": "C to 2 Mo; H to 1 Mo; N to 2 Mo"}}, "at_the_top": {"bonds_to_the_slab_Å": {"C1–Mo(s)": [2.21], "H3–Mo(s)": [2.11], "H4–Mo(s)": [2.15], "N5–Mo(s)": [2.09]}, "own_bonds_Å": {"C1–H2": 1.09, "C1–H3": 1.13, "C1–H4": 1.12, "N5–H6": 1.03, "N5–H7": 1.03}, "bader_charge_e": -0.36, "bader_charges_e": {"C1": -0.22, "H2": 0.07, "H3": 0.04, "H4": 0.03, "N5": -1.01, "H6": 0.37, "H7": 0.37}, "work_function_eV": {"clean": 4.45, "with_it": 3.67}, "d_band_centre_of_the_bonded_atoms_when_clean_eV": -0.15, "largest_move_of_a_slab_atom_Å": 0.14, "wavenumbers_cm-1": "500i 66 93 106 166 333 409 482 589 645 739 762 981 1370 1443 1453 2635 2771 3081 3334 3441", "structure_Å": "C1 0.00 0.00 2.27; H2 0.17 0.15 3.33; H3 0.21 0.98 1.74; H4 -1.04 -0.41 2.12; N5 1.46 -1.42 2.08; H6 2.25 -0.86 2.44; H7 1.14 -2.07 2.80; Mo(s) -0.36 -0.21 0.09; Mo(s) 1.66 -2.11 0.12"}}, "notes": ["No barrier was sought between the gas and its adsorbed state."], "run_times": ["a search for a fragment's poses with the learned potential PET-MAD (73 atoms): 157 s on 16 vCPUs (AMD EPYC).", "a search for a step's saddles with the learned potential PET-MAD (73 atoms): 2,621 s on 16 vCPUs (Intel Xeon).", "rev-vdW-DF2 search for a saddle and its ends in our DFT code, with the learned potential PET-MAD choosing the steps, 2 runs (73 atoms): 1,380 to 3,317 s each on 16 vCPUs (Intel Xeon).", "rev-vdW-DF2 relaxation of a slab in our DFT code (66 atoms): 29 s on 16 vCPUs (AMD EPYC).", "rev-vdW-DF2 single point on a slab in our DFT code, with a search for lower electronic states, 3 runs (66 to 73 atoms): 16 to 966 s each on 16 vCPUs (AMD EPYC, Intel Xeon).", "r²SCAN+rVV10 single point on a slab in our DFT code, with a search for lower electronic states, 2 runs (66 to 73 atoms): 117 to 182 s each on 16 vCPUs (AMD EPYC).", "optB88-vdW single point on a slab in our DFT code, with a search for lower electronic states, 2 runs (66 to 73 atoms): 36 to 477 s each on 16 vCPUs (AMD EPYC, Intel Xeon).", "RPBE single point on a slab in our DFT code, with a search for lower electronic states, 2 runs (66 to 73 atoms): 34 to 63 s each on 16 vCPUs (AMD EPYC, Intel Xeon).", "searches for saddles and their ends with a learned potential, and not DFT (73 atoms): 18 s on one shared H100.", "rev-vdW-DF2 force constants of an adsorbate by finite differences in our DFT code, 2 runs (73 atoms): 383 to 722 s each on 16 vCPUs (Intel Xeon)."]}